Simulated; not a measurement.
{"conductor": "RhAl (CsCl type)", "grain_boundary": "asymmetric 35.4° boundary (1 -4 1)/(-11 -4 5) (Σ27)", "series": ["Asymmetric high-angle grain boundaries in RhAl (CsCl type)", "The asymmetric 35.4° boundary (1 -4 1)/(-11 -4 5) (Σ27) in cubic conductors"], "method_of_the_energies": "Plane-wave PAW DFT in our DFT code, at 0 K, without vibrations or spin–orbit coupling. The periodic cell has 274 atoms, and two boundaries about 16 Å apart, which an inversion makes alike. r²SCAN relaxed its atoms (to 0.015 eV/Å, on a coarser mesh, and without the program's test for saddles) and its third vector. The energies are single points on a mesh of 18 k-points in the whole zone, in a single layer along the normal, with a Gaussian smearing of 0.15 eV extrapolated to none, and with the search for lower electronic states on. Those in PBEsol and RPBE are on r²SCAN's structures, scaled evenly to each method's own bulk volume. The plane waves fade out smoothly around 450 eV in r²SCAN, 450 eV in PBEsol and 450 eV in RPBE. The boundary's energy is the excess over the perfect crystal, on the same k-points in the plane, so that much of their error cancels.", "method_of_the_resistance": "Landauer transmission at zero bias between two semi-infinite perfect crystals, from plane-wave PAW DFT in our DFT code, in r²SCAN, PBEsol and LAK (the meta-GGA of Lebeda, Aschebrock and Kümmel), all on one structure. The junction's potential comes from a slab of 392 atoms, with about 15 Å or more of each crystal, k-points that span 38 Å or more, a Gaussian smearing of 0.1 eV and no search for lower electronic states. Each crystal's potential comes from a bulk run of its own. The plane waves fade out smoothly around 450 eV in r²SCAN, 360 eV in PBEsol and 570 eV in LAK. The conductance per area, G, is averaged over the electrons' energies at 300 K, with the atoms at rest, and is summed over 42 inequivalent k-points in r²SCAN, on a fixed mesh of 10×8. With G₁ and G₂ the perfect crystals' ballistic conductances, the specific resistance is 1/G − (1/G₁ + 1/G₂)/2, a formula that takes the arriving electrons' directions to be randomised. 1 fΩ m² is 10⁻¹⁵ Ω m². The junction is one boundary of the periodic cell, cut midway to the next on each side, and not relaxed again. The program's second, refined self-consistent run was left out.", "structure_found_by": "Learned potentials only proposed the structures. 4 independent searches, and one more from their best, made 13,786 trials on the learned NEP89 and PET-MAD-XS, many with annealing, that varied the grains' slide and the boundary's number of atoms, and exchanged unlike atoms, at the crystal's own composition. The learned PET-MAD ranked the best, and another learned potential annealed the lowest again. r²SCAN relaxed 12 candidates, and this is the lowest that ended soundly, as the relaxation's mesh ranked them. No larger repeat was tried, and the search kept the boundary to a layer about 10 Å thick.", "tests": "These tests began from our usual meshes, which have a single layer of k-points along the normal. We tested one randomly drawn high-angle boundary in each of nine conductors, in r²SCAN. Grains about 1.7 times as thick changed the energy by at most 3%. Outside MoSi2, they changed the resistance by 4% in Cu and by under 2% in the rest. In six, 18 Å of each crystal in place of 11, and a finer sum over k-points, each changed the resistance by under 1%. MoSi2's changed by 7% with a longer slab and by 2% with a finer sum. Searches twice as long, from other seeds, changed the energy by at most 1.9% for eight boundaries in elemental metals and eight in compounds, but two of their resistances by 5 and 9%. For one boundary each in CoAl, RhAl, IrAl, NiSi and NiSi2, 22 Å of each crystal in place of 15 changed the resistance by at most 0.4%, though a crystal's potential had strayed by up to 0.5 eV. On 15 ordered grain boundaries in 11 conductors, 25 Å of each crystal in the slab changed the resistance by at most 0.5%. As a second code, SIESTA with TBtrans repeated 21 of our smaller general boundaries and faults in PBEsol, on the same structures and by the same formula. Of those, 9 had guests, and all were drawn at random. Our DFT code's whole resistance differed from SIESTA's by a median 0.9%, and by at most 19%.", "lab_check": "We found no usable measurement of the resistance of a boundary or fault in such a compound. On elemental metals' clean boundaries this method missed its lab check, as in earlier studies, since real polycrystals resisted up to several times as much. These energies haven't been compared with measurements.", "geometry": {"chosen": "At random, from the boundaries with unlike planes on the two sides that fit a small periodic cell, are turned by over 15° and lie over 10° from a symmetric one, leaving out those near Σ3 to Σ11. It stands for a general boundary, but isn't a draw from a real film's.", "lower grain": {"plane": "(1 -4 1)", "along_x": "[-1 -1 -3]"}, "upper grain": {"plane": "(-11 -4 5)", "along_x": "[-1 -1 -3]"}, "disorientation_deg": 35.4, "that_smallest_equivalent_rotation's_axis_from_the_boundary's_normal_deg": 18, "sigma": 27, "largest_strain_of_either_grain_in_the_plane_percent": 0.0, "r²SCAN_lattice_constants_A": [2.979, 2.979, 2.979]}, "energy_J_m2": {"r²SCAN": 1.76, "PBEsol": 1.71, "RPBE": 1.49}, "resistance": {"r²SCAN": {"specific_resistance_fOhm_m2": 3.39, "conductance_per_fOhm_m2": 0.1765, "perfect_crystal's_ballistic_conductance_per_fOhm_m2": {"lower grain": 0.45, "upper grain": 0.43}, "percent_of_channels_reflected": {"lower grain": 60.7, "upper grain": 58.9}, "percent_that_must_reflect_for_want_of_a_channel_at_the_same_wavevector_of_this_cell": {"lower grain": 8.0, "upper grain": 4.0}, "change_in_the_resistance_on_every_other_k_point_percent": 0.5}, "PBEsol": {"specific_resistance_fOhm_m2": 3.28, "conductance_per_fOhm_m2": 0.1818, "perfect_crystal's_ballistic_conductance_per_fOhm_m2": {"lower grain": 0.46, "upper grain": 0.442}, "percent_of_channels_reflected": {"lower grain": 60.4, "upper grain": 58.8}, "percent_that_must_reflect_for_want_of_a_channel_at_the_same_wavevector_of_this_cell": {"lower grain": 8.0, "upper grain": 4.0}, "change_in_the_resistance_on_every_other_k_point_percent": 1.5}, "LAK": {"specific_resistance_fOhm_m2": 3.58, "conductance_per_fOhm_m2": 0.1684, "perfect_crystal's_ballistic_conductance_per_fOhm_m2": {"lower grain": 0.436, "upper grain": 0.413}, "percent_of_channels_reflected": {"lower grain": 61.3, "upper grain": 59.2}, "percent_that_must_reflect_for_want_of_a_channel_at_the_same_wavevector_of_this_cell": {"lower grain": 8.0, "upper grain": 3.0}, "change_in_the_resistance_on_every_other_k_point_percent": -0.9}}, "its_range_across_methods_as_percent_of_their_mean": 8.7, "resistivity_that_one_such_boundary_across_a_line_every_10_nm_would_add_uOhm_cm": {"r²SCAN": 33.9, "PBEsol": 32.8, "LAK": 35.8}, "resistance_over_that_of_a_wall_that_scatters_every_electron_at_random": {"r²SCAN": 1.5, "PBEsol": 1.5, "LAK": 1.5}, "copper_by_the_same_methods": {"of": "the same boundary", "specific_resistance_fOhm_m2": {"r²SCAN": 0.167, "PBEsol": 0.168, "LAK": 0.171}, "this_one's_over_that": {"r²SCAN": 20, "PBEsol": 20, "LAK": 21}}, "another_form_of_this_boundary": {"about": "In r²SCAN, the next form, as the relaxation's mesh ranked them.", "energy_J_m2": 1.78, "specific_resistance_fOhm_m2": 3.38}, "the_boundary": {"about": "In r²SCAN, against the perfect crystal with as many atoms. An atom is disturbed if its dozen or so nearest neighbours lie, as a root mean square, over 0.26 Å from their places on either side, where one of the wrong element counts as missing.", "repeat's_area_A2": 112.9, "excess_volume_A3_per_A2": 0.46, "disturbed_atoms_per_nm2": 39.0, "thickness_of_their_layer_A": 5.4, "change_in_pairs_within_2.78_A_per_nm2": {"Al–Al": 5.3, "Al–Rh": -36.3, "Rh–Rh": 1.8}, "shortest_distances_A": {"Al–Al": {"here": 2.65, "in_the_bulk": 2.98}, "Al–Rh": {"here": 2.33, "in_the_bulk": 2.58}, "Rh–Rh": {"here": 2.7, "in_the_bulk": 2.98}}, "roomiest_hole's_distance_to_its_atoms_A": {"here": 2.1, "in_the_bulk": 1.67}}, "structure": {"repeat_in_the_plane_A": [[9.8787, 0.0, 0.0], [-4.4903, 11.4305, 0.0]], "lower_crystal": {"fills_the_heights_below_A": 0.0, "vectors_A": [[1.7961, 3.8102, 0.0], [-8.0826, 3.8102, 0.0], [-2.6942, -1.0584, 0.702]], "atoms_A": [["Rh", -0.898, 6.244, -0.351], ["Al", -3.143, 7.303, -1.053]]}, "atoms_between_A": [["Rh", 6.294, 5.182, 0.339], ["Al", 1.355, 5.183, 0.351], ["Rh", -1.802, 9.007, 0.351], ["Al", -0.442, 1.366, 0.352], ["Rh", 4.496, 1.367, 0.355], ["Al", 3.138, 9.008, 0.359], ["Rh", 3.609, 4.115, 1.041], ["Rh", 5.383, 7.951, 1.04], ["Al", -1.328, 4.114, 1.044], ["Al", 6.739, 0.31, 1.059], ["Rh", 1.799, 0.307, 1.066], ["Al", 0.446, 7.947, 1.071], ["Rh", 2.699, 6.89, 1.737], ["Rh", 0.914, 3.049, 1.748], ["Al", 5.861, 3.05, 1.749], ["Rh", 4.492, 10.69, 1.757], ["Al", -2.243, 6.893, 1.773], ["Al", -0.449, 10.69, 1.786], ["Al", 4.967, 5.824, 2.44], ["Rh", 0.022, 5.817, 2.442], ["Rh", 1.802, 9.638, 2.458], ["Rh", 8.094, 1.986, 2.462], ["Al", 3.155, 1.978, 2.477], ["Al", -3.149, 9.634, 2.507], ["Rh", 7.224, 4.746, 3.119], ["Al", 2.293, 4.741, 3.136], ["Rh", -0.886, 8.591, 3.157], ["Rh", 5.399, 0.927, 3.175], ["Al", 0.466, 0.918, 3.213], ["Al", 4.055, 8.597, 3.215], ["Rh", 4.535, 3.67, 3.814], ["Rh", 6.296, 7.532, 3.83], ["Al", -0.412, 3.653, 3.854], ["Al", 1.378, 7.55, 3.888], ["Rh", -1.794, 11.292, 3.914], ["Al", 3.16, 11.296, 3.928], ["Rh", 3.625, 6.462, 4.475], ["Rh", 1.824, 2.62, 4.533], ["Al", -1.285, 6.496, 4.536], ["Al", 6.771, 2.579, 4.601], ["Rh", 5.407, 10.252, 4.646], ["Al", 0.489, 10.276, 4.654], ["Al", 5.917, 5.37, 5.168], ["Rh", 0.97, 5.372, 5.179], ["Rh", 9.003, 1.537, 5.277], ["Al", 4.05, 1.5, 5.332], ["Rh", 2.769, 9.219, 5.348], ["Al", -2.237, 9.225, 5.441], ["Al", 3.237, 4.296, 5.905], ["Rh", 8.162, 4.334, 5.91], ["Rh", 0.105, 8.187, 5.972], ["Rh", 6.335, 0.454, 6.072], ["Al", 1.4, 0.366, 6.211], ["Al", 5.048, 8.282, 6.275], ["Rh", -2.607, 7.059, 6.542], ["Rh", 5.44, 3.252, 6.585], ["Al", 2.339, 7.067, 6.592], ["Al", 0.432, 3.259, 6.682], ["Rh", -0.79, 10.782, 6.823], ["Al", 4.033, 10.757, 6.957], ["Rh", 4.638, 6.025, 7.11], ["Al", -0.235, 6.116, 7.161], ["Rh", 2.647, 2.221, 7.28], ["Al", 7.668, 2.307, 7.36], ["Rh", 2.004, 4.895, 7.944], ["Al", 6.853, 4.958, 7.951], ["Al", 1.564, 9.561, 7.961], ["Rh", -3.294, 9.638, 8.009], ["Al", 4.788, 1.149, 8.012], ["Rh", -0.131, 1.123, 8.028], ["Al", -1.867, 7.453, 8.812], ["Rh", 2.987, 7.442, 8.894], ["Al", 4.348, 5.008, 9.181], ["Rh", -0.598, 5.066, 9.205], ["Al", 0.941, 2.97, 9.312], ["Rh", 5.917, 2.88, 9.339], ["Al", -0.926, 10.044, 9.382], ["Al", 7.31, 0.727, 9.463], ["Rh", 2.317, 0.735, 9.509], ["Rh", 3.987, 10.023, 9.528], ["Al", 5.356, 7.811, 9.533], ["Rh", 0.373, 7.925, 9.869], ["Al", 1.714, 5.706, 10.229], ["Rh", 6.676, 5.65, 10.285], ["Al", 8.074, 3.352, 10.436], ["Rh", 3.102, 3.423, 10.478], ["Al", -3.626, 10.437, 10.562], ["Al", 4.469, 1.239, 10.683], ["Rh", -0.398, 1.219, 10.738], ["Rh", 1.332, 10.504, 10.764], ["Rh", -2.307, 8.328, 11.076], ["Al", 2.675, 8.364, 11.096], ["Al", -0.917, 6.169, 11.353], ["Rh", 4.028, 6.131, 11.401], ["Al", 5.38, 3.913, 11.607], ["Rh", 0.435, 3.903, 11.655], ["Al", 1.812, 1.671, 11.807], ["Rh", 6.734, 1.699, 11.844], ["Al", 3.602, 10.927, 11.949], ["Rh", -1.348, 10.921, 12.02], ["Al", -0.011, 8.777, 12.181], ["Rh", 4.943, 8.784, 12.229], ["Al", 6.281, 6.62, 12.527], ["Rh", 1.342, 6.602, 12.554], ["Al", 2.696, 4.411, 12.742], ["Rh", 7.636, 4.39, 12.803], ["Al", 8.989, 2.192, 12.995], ["Rh", 4.045, 2.202, 13.011], ["Al", 0.893, 11.414, 13.148], ["Rh", 0.458, -0.008, 13.222], ["Al", -2.699, 9.263, 13.411], ["Rh", 2.247, 9.261, 13.446], ["Al", 3.601, 7.094, 13.683], ["Rh", -1.342, 7.081, 13.705], ["Al", 0.006, 4.891, 13.934], ["Rh", 4.945, 4.887, 13.948], ["Al", 6.3, 2.689, 14.152], ["Rh", 1.366, 2.688, 14.166], ["Al", 2.701, 0.479, 14.35], ["Rh", 7.634, 0.487, 14.37], ["Al", 4.502, 9.735, 14.575], ["Rh", -0.436, 9.739, 14.604], ["Al", 0.908, 7.565, 14.861], ["Rh", 5.848, 7.561, 14.868], ["Al", 7.199, 5.373, 15.098], ["Rh", 2.259, 5.375, 15.108], ["Al", 3.604, 3.182, 15.324], ["Rh", 8.55, 3.17, 15.334], ["Al", 0.014, 0.975, 15.53], ["Rh", 4.951, 0.982, 15.541], ["Al", 1.808, 10.229, 15.776], ["Rh", -3.127, 10.22, 15.788], ["Al", -1.779, 8.05, 16.033], ["Rh", 3.161, 8.049, 16.038], ["Al", 4.506, 5.864, 16.273], ["Rh", -0.434, 5.861, 16.274], ["Al", 0.915, 3.665, 16.49], ["Rh", 5.855, 3.665, 16.49]], "upper_crystal": {"fills_the_heights_above_A": 16.608, "vectors_A": [[-9.8787, 0.0, 0.0], [4.4903, -11.4305, 0.0], [-3.5923, -2.1873, 0.234]], "atoms_A": [["Rh", 3.16, 4.159, 17.661], ["Al", 0.915, 3.665, 16.49]]}}, "run_times": ["r²SCAN relaxation of the bulk, in our DFT code (2 atoms): 7 s on 16 vCPUs (AMD EPYC).", "search for the boundary's low forms, on the learned potentials NEP89, PET-MAD-XS and PET-MAD, 5 runs: 6,227 to 6,556 s each on 32 vCPUs (AMD EPYC).", "anneals by molecular dynamics, and relaxations with a learned potential, and not DFT, 3 runs (256 to 280 atoms): 530 to 672 s each on one shared H100.", "r²SCAN relaxation of a form of the boundary, in our DFT code, 12 runs (252 to 280 atoms): 124 to 885 s each on 16 vCPUs (AMD EPYC, AMD EPYC 9R45, Intel Xeon, Intel Xeon 6975P-C, Intel Xeon Platinum 8488C).", "r²SCAN single points of the grains' perfect crystals, in our DFT code, 2 runs (2 atoms): 8 to 93 s each on 16 vCPUs (Intel Xeon, Intel Xeon 6975P-C).", "r²SCAN single point of the bicrystal, in our DFT code, 2 runs (274 to 280 atoms): 1,256 to 1,368 s each on 32 vCPUs (AMD EPYC).", "PBEsol relaxation of the bulk, in our DFT code (2 atoms): 8 s on one H200.", "PBEsol single point of the bicrystal, in our DFT code (274 atoms): 501 s on 32 vCPUs (AMD EPYC).", "PBEsol single points of the grains' perfect crystals, in our DFT code (2 atoms): 36 s on 16 vCPUs (Intel Xeon 6975P-C).", "RPBE relaxation of the bulk, in our DFT code (2 atoms): 7 s on one H200.", "RPBE single point of the bicrystal, in our DFT code (274 atoms): 475 s on 32 vCPUs (AMD EPYC).", "RPBE single points of the grains' perfect crystals, in our DFT code (2 atoms): 43 s on 16 vCPUs (Intel Xeon).", "r²SCAN transmission in our DFT code, 2 runs (392 to 394 atoms): 192 to 195 s each on one H100.", "PBEsol transmission in our DFT code (392 atoms): 206 s on one H100.", "LAK transmission in our DFT code (392 atoms): 237 s on one H100."]}